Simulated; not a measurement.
{"material": "amorphous SiO₂/largely crystalline HfO₂ with an oxide layer of 50% Nd and 50% P", "family": "dipole layers between amorphous silica and largely crystalline hafnia", "design": {"dopant": "Nd", "codopant": "P", "share": 50}, "added_cations_1e14_per_cm2": {"Nd": 3.63, "P": 3.63}, "method": "Learned potentials made this structure. NEP89 quenched the two films, and PET-MAD relaxed them, and then, with every mass set to 25 u, melted the middle of the stack at 5000 K, held it at 3200 K for 4.5 ps, cooled it to 1400 K in 9 ps and then to 100 K, and relaxed it. r²SCAN in our DFT code at 500 eV (PAW, Γ point, dipole correction) then relaxed it for up to 12 steps, towards 0.12 eV/Å. Atoms tagged 0 stayed where the potentials put them, and those tagged 2 moved as one body. The undoped stacks' and crystalline oxides' values were calculated beforehand in our DFT code, with the same PAW files. A threshold shift is the vacuum step of a blank, which is the same stack with a layer of HfO₂, less this stack's. The learned potential is poor for open 4f shells, so it melted La in place of Nd, and only the DFT relaxation tells the two apart. There Nd is trivalent, with its 4f electrons held in the core, so their levels are left out of the gap. In trials with P alone, no chain of bonds joined the silica to the hafnia in 3 of 16 cells. The shift of such a cell is that of two separate faces with the oxide between them, and not of a bonded gate stack.", "check_against_measurements": "This method missed its check: for six elements, differences between mean shifts were 0.32 V off, where 0.25 was allowed and predicting no change gives 0.44. That supports a large change's direction, and not its size. The other quantities are unchecked. No measured shift was compared for Nd. No measured shift was compared for P.", "limits": "There is no silicon channel, gate metal or fixed charge, and the layer was put at the interface by hand. The potentials have no explicit long-range electrostatics. PET-MAD's energies favour large dipoles more than r²SCAN's do, so it probably exaggerates differences between layers. The slab's free faces can set its gap. The melt's height is fixed by an assumed volume for each oxide, which the added thickness mostly repeats.", "note": "This is one small glass. Its step scatters from glass to glass by 0.6 to 1.2 V, depending on the layer, so only the mean of many is a prediction. A state's shares are as our DFT code divides it among the atoms, and another division would give other shares.", "caution": "Some of these results are doubtful; see the notes after them.", "zero_of_the_shifts": "The blank only adds HfO₂ to HfO₂, which should shift nothing, yet its vacuum step lies 0.26 ± 0.05 V from that of the stack with no layer, for an unknown cause. So the zero of these shifts is unsure by about that much, and those from the blank were mostly more negative than the measured ones.", "threshold_shift_of_all_cells_V": {"mean": -0.519, "standard_error": 0.081, "cells": 128, "mean_from_the_stack_with_no_layer": -0.254}, "r2SCAN": {"vacuum_step_hafnia_less_silica_eV": -1.298, "slab_gap_eV": 3.885, "highest_filled_state_shares": {"O": 0.95, "Si": 0.0, "Hf": 0.0, "P": 0.03, "Nd": 0.01}, "lowest_empty_state_shares": {"O": 0.44, "Si": 0.02, "Hf": 0.16, "P": 0.01, "Nd": 0.36}, "threshold_shift_V": -0.559, "largest_force_left_eV_per_angstrom": 0.847, "dopants": {"Nd": {"effective_coordination_number": 5.19, "oxygen_bond_angstrom": 2.387, "share_of_its_oxygens_on_Si": 0.11, "share_of_its_oxygens_on_Hf": 0.5}, "P": {"effective_coordination_number": 3.9, "oxygen_bond_angstrom": 1.546, "share_of_its_oxygens_on_Si": 0.0, "share_of_its_oxygens_on_Hf": 0.5}}, "Si_O_Si_bridges": 48, "oxygens_on_one_Si": 1, "O_O_bonds": 0}, "structure_from_the_learned_potentials": {"cell_angstrom": [10.5, 10.5, 30.0], "elements": "O O Si O Si O O O O O Si Si O O O O O O O Si O O Si O O O O O Si O O O O Si O Si O Si O O Si O O O Si O O O Si O Si Si Si Si Si O O O O O O O O O Si Si Si Si O Si O Si Hf O O O Hf Hf O O O O O O Hf Hf O O O O O O O O O O O O O O O Hf Hf O O Hf Hf O O Hf Hf O O O Hf O O Hf Hf Hf O Hf O O O O O Hf O O Hf Hf O Hf O O O O Hf Hf O O Hf Hf P O Nd P Nd O O O O Nd O O P P O Nd O O O O O O O O", "tags": "000100110111100000111011001101010000010101100100101111111100111110000000112212212121222121111221222222112111122221221122112121122211211112121112111111111111111111111111", "positions_angstrom": [[3.497, 2.172, 6.256], [4.709, 10.22, 8.583], [0.591, 2.062, 8.618], [7.422, 2.554, 9.41], [2.102, 1.363, 6.266], [1.678, 7.81, 5.158], [0.616, 2.035, 10.239], [3.721, 3.682, 12.019], [9.574, 1.588, 8.274], [8.61, 0.411, 10.457], [7.027, 4.089, 9.739], [9.659, 5.139, 11.284], [5.874, 4.291, 10.85], [1.025, 2.388, 5.6], [9.637, 4.157, 6.349], [4.038, 8.484, 5.81], [7.383, 0.137, 8.225], [5.687, 0.768, 6.416], [5.013, 7.844, 10.555], [4.515, 4.95, 11.447], [10.463, 5.946, 10.116], [10.448, 8.305, 8.891], [4.63, 1.019, 9.573], [8.326, 4.664, 10.509], [1.365, 6.654, 7.538], [8.922, 6.267, 7.969], [8.384, 7.6, 10.2], [2.359, 7.851, 9.812], [2.509, 8.99, 5.916], [9.071, 9.118, 12.344], [2.26, 10.498, 5.39], [3.362, 1.466, 10.484], [4.19, 7.248, 8.186], [8.236, 1.189, 9.093], [9.948, 6.637, 5.623], [6.011, 10.142, 7.557], [7.526, 5.428, 5.929], [3.818, 7.141, 9.721], [5.747, 3.474, 6.33], [5.074, 9.242, 12.616], [4.978, 2.168, 6.87], [9.287, 6.357, 12.354], [10.381, 3.859, 11.969], [4.911, 2.234, 8.513], [9.001, 5.64, 6.477], [7.002, 7.565, 12.446], [5.216, 6.1, 6.29], [1.629, 1.094, 7.814], [0.389, 2.306, 11.819], [0.963, 3.523, 7.977], [5.4, 7.707, 12.132], [9.554, 7.001, 9.235], [5.609, 0.249, 12.283], [3.348, 2.117, 12.007], [8.486, 7.678, 11.802], [3.673, 5.611, 10.228], [5.429, 7.934, 14.995], [1.808, 1.992, 12.544], [6.573, 4.87, 8.383], [2.074, 9.091, 7.468], [7.191, 0.389, 12.781], [5.751, 0.64, 10.702], [9.781, 1.283, 12.564], [4.465, 1.266, 12.858], [8.648, 0.194, 12.034], [6.244, 4.941, 6.776], [4.938, 7.596, 6.818], [1.471, 7.997, 8.464], [6.199, 8.6, 7.09], [1.042, 6.544, 5.939], [1.518, 5.007, 5.656], [0.704, 3.779, 6.375], [9.756, 9.218, 20.747], [4.541, 7.786, 20.936], [6.287, 6.518, 23.027], [9.787, 3.995, 22.837], [7.677, 0.988, 19.421], [8.037, 5.403, 23.319], [8.033, 9.282, 24.773], [9.675, 0.14, 19.18], [6.287, 3.994, 22.835], [4.307, 10.427, 21.156], [2.787, 6.518, 23.029], [0.697, 5.444, 21.079], [4.536, 5.404, 23.319], [1.035, 0.155, 23.305], [8.04, 6.843, 24.839], [8.01, 0.009, 21.174], [9.786, 1.275, 23.019], [6.17, 10.002, 19.331], [5.917, 1.932, 20.451], [7.445, 7.957, 17.474], [5.489, 4.378, 18.954], [4.534, 9.283, 24.777], [4.537, 6.842, 24.842], [1.077, 0.004, 21.151], [6.284, 9.246, 22.823], [4.535, 4.029, 24.788], [9.787, 6.52, 23.017], [4.534, 1.587, 24.834], [9.787, 9.249, 22.821], [6.287, 7.993, 24.41], [1.712, 3.526, 18.135], [4.756, 5.09, 21.236], [2.787, 9.244, 22.823], [6.392, 3.863, 20.682], [9.784, 4.085, 20.63], [2.799, 10.112, 19.06], [8.034, 5.017, 21.186], [1.035, 5.403, 23.318], [9.787, 7.991, 24.404], [1.037, 4.029, 24.79], [1.036, 1.587, 24.836], [7.599, 0.441, 17.189], [2.787, 7.992, 24.41], [2.786, 1.27, 23.018], [10.376, 4.9, 18.626], [4.512, 0.886, 19.376], [9.786, 2.736, 24.417], [6.286, 2.736, 24.415], [10.06, 6.892, 15.832], [1.165, 0.893, 19.318], [8.035, 4.029, 24.791], [8.238, 2.855, 19.824], [2.785, 3.994, 22.834], [2.908, 7.48, 19.076], [2.654, 6.218, 16.232], [4.535, 0.154, 23.303], [1.032, 6.842, 24.839], [6.286, 1.27, 23.021], [9.312, 5.061, 16.702], [4.36, 6.034, 19.575], [8.036, 1.587, 24.838], [2.863, 8.914, 20.72], [0.645, 2.721, 19.935], [2.976, 2.141, 18.994], [0.93, 8.035, 20.668], [1.035, 9.282, 24.776], [1.113, 6.493, 19.362], [8.036, 0.157, 23.304], [5.419, 6.433, 17.468], [7.761, 5.528, 18.101], [6.414, 8.695, 20.815], [2.786, 2.736, 24.413], [6.83, 6.76, 18.121], [0.813, 1.702, 17.429], [3.814, 8.239, 16.442], [0.103, 8.192, 16.518], [9.618, 1.207, 16.09], [7.687, 5.528, 15.555], [5.894, 1.907, 17.979], [2.487, 4.589, 14.253], [0.9, 4.393, 16.292], [7.575, 7.779, 15.085], [6.348, 6.957, 19.572], [5.037, 10.41, 16.874], [2.361, 4.818, 15.695], [6.162, 0.928, 16.759], [1.455, 8.724, 16.08], [5.972, 4.067, 16.664], [4.801, 6.21, 12.496], [9.555, 9.276, 16.137], [0.117, 7.82, 18.04], [2.579, 5.04, 19.119], [8.72, 3.202, 16.544], [8.285, 7.986, 20.694], [6.237, 1.783, 15.515], [3.219, 3.829, 16.624]]}, "structure_after_r2SCAN": {"cell_angstrom": [10.5, 10.5, 30.0], "elements": "O O Si O Si O O O O O Si Si O O O O O O O Si O O Si O O O O O Si O O O O Si O Si O Si O O Si O O O Si O O O Si O Si Si Si Si Si O O O O O O O O O Si Si Si Si O Si O Si Hf O O O Hf Hf O O O O O O Hf Hf O O O O O O O O O O O O O O O Hf Hf O O Hf Hf O O Hf Hf O O O Hf O O Hf Hf Hf O Hf O O O O O Hf O O Hf Hf O Hf O O O O Hf Hf O O Hf Hf P O Nd P Nd O O O O Nd O O P P O Nd O O O O O O O O", "tags": "000100110111100000111011001101010000010101100100101111111100111110000000112212212121222121111221222222112111122221221122112121122211211112121112111111111111111111111111", "positions_angstrom": [[3.497, 2.172, 6.256], [4.709, 10.22, 8.583], [0.591, 2.062, 8.618], [7.458, 2.564, 9.374], [2.102, 1.363, 6.266], [1.678, 7.81, 5.158], [0.587, 2.092, 10.23], [3.531, 3.683, 11.901], [9.574, 1.588, 8.274], [8.611, 0.404, 10.444], [6.982, 4.056, 9.735], [9.579, 5.143, 11.302], [5.766, 4.082, 10.768], [1.025, 2.388, 5.6], [9.637, 4.157, 6.349], [4.038, 8.484, 5.81], [7.383, 0.137, 8.225], [5.687, 0.768, 6.416], [4.802, 7.838, 10.826], [4.466, 4.866, 11.348], [10.39, 5.951, 10.143], [10.448, 8.305, 8.891], [4.637, 1.019, 9.571], [8.216, 4.694, 10.568], [1.365, 6.654, 7.538], [8.922, 6.267, 7.969], [8.336, 7.632, 10.168], [2.341, 7.842, 9.806], [2.509, 8.99, 5.916], [9.0, 9.142, 12.329], [2.26, 10.498, 5.39], [3.337, 1.404, 10.448], [4.19, 7.248, 8.186], [8.236, 1.189, 9.093], [9.948, 6.637, 5.623], [6.011, 10.142, 7.557], [7.526, 5.428, 5.929], [3.818, 7.152, 9.759], [5.747, 3.474, 6.33], [5.115, 9.377, 12.63], [4.978, 2.168, 6.87], [9.189, 6.384, 12.363], [10.321, 3.865, 11.977], [4.911, 2.234, 8.513], [9.001, 5.64, 6.477], [6.95, 7.561, 12.447], [5.216, 6.1, 6.29], [1.629, 1.094, 7.814], [0.364, 2.312, 11.818], [0.963, 3.523, 7.977], [5.256, 7.665, 12.473], [9.529, 7.02, 9.237], [5.619, 0.343, 12.275], [3.292, 2.101, 11.95], [8.4, 7.717, 11.766], [3.684, 5.586, 10.127], [5.112, 7.57, 14.223], [1.77, 1.863, 12.469], [6.573, 4.87, 8.383], [2.074, 9.091, 7.468], [7.203, 0.524, 12.778], [5.778, 0.707, 10.686], [9.756, 1.297, 12.551], [4.479, 1.39, 12.822], [8.624, 0.23, 12.024], [6.244, 4.941, 6.776], [4.938, 7.596, 6.818], [1.471, 7.997, 8.464], [6.199, 8.6, 7.09], [1.042, 6.544, 5.939], [1.518, 5.007, 5.656], [0.704, 3.779, 6.375], [9.215, 8.845, 20.728], [4.079, 7.372, 20.922], [5.776, 6.121, 22.999], [9.276, 3.598, 22.809], [7.166, 0.626, 19.405], [7.525, 5.006, 23.291], [7.521, 8.885, 24.744], [9.177, -0.226, 19.14], [5.775, 3.597, 22.807], [3.868, 9.989, 21.15], [2.275, 6.121, 23.0], [0.21, 5.08, 21.051], [4.024, 5.007, 23.291], [0.524, -0.242, 23.276], [7.528, 6.446, 24.811], [7.486, -0.368, 21.139], [9.274, 0.878, 22.991], [5.644, 9.682, 19.256], [5.427, 1.592, 20.396], [6.904, 7.703, 17.015], [5.171, 4.123, 18.874], [4.022, 8.886, 24.748], [4.025, 6.445, 24.814], [0.547, -0.387, 21.141], [5.772, 8.849, 22.795], [4.023, 3.632, 24.76], [9.275, 6.124, 22.989], [4.023, 1.19, 24.805], [9.275, 8.852, 22.793], [5.776, 7.596, 24.381], [1.274, 3.154, 18.146], [4.27, 4.714, 21.169], [2.275, 8.847, 22.794], [5.923, 3.515, 20.649], [9.297, 3.723, 20.601], [2.309, 9.769, 19.093], [7.537, 4.666, 21.152], [0.524, 5.006, 23.29], [9.275, 7.594, 24.376], [0.526, 3.632, 24.762], [0.524, 1.19, 24.807], [7.154, 0.13, 17.233], [2.275, 7.595, 24.382], [2.274, 0.873, 22.989], [9.896, 4.507, 18.629], [3.994, 0.542, 19.421], [9.275, 2.34, 24.389], [5.774, 2.339, 24.387], [9.71, 6.49, 15.566], [0.662, 0.536, 19.338], [7.523, 3.632, 24.763], [7.736, 2.501, 19.776], [2.273, 3.597, 22.806], [2.422, 7.109, 19.111], [2.534, 5.714, 15.818], [4.023, -0.243, 23.275], [0.52, 6.445, 24.811], [5.774, 0.873, 22.993], [8.969, 4.723, 16.677], [3.914, 5.682, 19.531], [7.524, 1.19, 24.809], [2.364, 8.516, 20.694], [0.153, 2.353, 19.958], [2.471, 1.791, 19.068], [0.38, 7.686, 20.564], [0.523, 8.885, 24.747], [0.639, 6.12, 19.325], [7.524, -0.24, 23.276], [5.057, 6.011, 16.99], [7.38, 5.404, 17.956], [5.868, 8.362, 20.739], [2.274, 2.339, 24.385], [6.333, 6.53, 17.757], [0.343, 1.339, 17.438], [3.591, 7.696, 15.891], [-0.173, 7.739, 16.301], [9.113, 0.795, 16.209], [7.392, 5.1, 15.423], [5.214, 1.421, 17.844], [1.941, 3.769, 14.241], [0.56, 4.163, 16.367], [7.457, 7.216, 14.783], [5.699, 6.882, 19.126], [4.779, 9.818, 16.475], [2.028, 4.284, 15.619], [5.712, 0.498, 16.653], [1.227, 8.161, 15.908], [5.756, 3.626, 16.642], [4.847, 5.986, 12.449], [9.322, 8.872, 15.94], [-0.241, 7.3, 17.803], [2.133, 4.697, 19.064], [8.277, 2.9, 16.618], [7.724, 7.623, 20.578], [5.92, 1.441, 15.487], [2.82, 3.377, 16.658]]}, "notes_on_the_results": {"known_limit": "Where our DFT code holds a lanthanide's 4f shell in the core, it uses pslibrary's PAW files with an added f projector. That projector was set by agreement with VASP, so a repeat in VASP isn't wholly independent. "}, "run_times": ["melt and quench of 2 cells with the learned potential PET-MAD, 64 runs (168 atoms): 2,090 to 5,038 s each on 4 vCPUs (AMD EPYC, Intel Xeon).", "r²SCAN relaxation in our DFT code, 128 runs (168 atoms): 156 to 801 s each on 16 vCPUs (AMD EPYC, Intel Xeon).", "HSE06 single point in our DFT code, 4 runs (168 atoms): 459 to 855 s each on 16 vCPUs (AMD EPYC, Intel Xeon)."]}